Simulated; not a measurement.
{"formula": "CsCeCdSe3", "space_group": "Cmcm", "property": "relaxed structure and ground state", "method": {"name": "vdW-DF3-opt2", "program": "VASP 6.6.1", "in_general": "The crystal is relaxed with density functional theory in VASP, a plane-wave PAW code, using vdW-DF3-opt2, a nonlocal van der Waals functional, with spin. DFT starts from a learned potential's guess (PET-MAD or PET-OMat) where that lies near the starting structure, and from the starting structure too where the guess goes far. A few collinear magnetic orders are tried wherever a moment survives, and the relaxation keeps the starting symmetry unless such an order lowers it. All this is at 0 K, for perfectly ordered crystals, without zero-point energy, spin–orbit coupling or a Hubbard U. VASP gives the energies, forces and stresses, and our own optimiser moves the atoms and the cell, with the stress corrected for the finite cutoff.", "caveats": ["A partly filled f shell can have several states, which VASP didn't search, so this one may not be the lowest. We haven't tested this functional against measurements on such crystals."]}, "notes": ["Ce's 4f electrons are in the valence. Functionals often place such levels poorly, and we haven't tested vdW-DF3-opt2 on them.", "A partly filled f shell can have several states, which VASP didn't search, so this one may not be the lowest. We haven't tested this functional against measurements on such crystals."], "caution": "Some of these results are doubtful; see the notes after them.", "values": {"volume_Å3_per_atom": 32.43, "density_g_per_cm3": 5.31, "formation_energy_eV_per_atom": -1.337, "band_gap_eV": 0.17, "least_direct_gap_eV": 0.17, "magnetic_order": "ferromagnetic", "net_spin_moment_μB_per_formula_unit": 1.0, "largest_atomic_spin_moment_μB": 0.99}, "structure": {"cell": {"a": 4.383, "b": 15.667, "c": 11.336}, "sites": [["Cs", "4c", 0, 0.2564, 0.25], ["Ce", "4a", 0, 0, 0], ["Cd", "4c", 0, 0.5397, 0.25], ["Se", "4c", 0, 0.9372, 0.25], ["Se", "8f", 0, 0.3752, 0.5511]], "relaxed_in": "vdW-DF3-opt2", "starting_structure": "a measured one from the Crystallography Open Database", "before_relaxation": {"space_group": "Cmcm", "cell": {"a": 4.388, "b": 15.758, "c": 11.424}, "sites": [["Cs", "4c", 0, 0.2578, 0.25], ["Ce", "4a", 0, 0, 0], ["Cd", "4c", 0, 0.5401, 0.25], ["Se", "4c", 0, 0.9396, 0.25], ["Se", "8f", 0, 0.3764, 0.5535]]}}, "measured": ["Measured at 153 K: a = 4.388 Å, b = 15.758 Å and c = 11.424 Å (Mitchell et al., Inorganic Chemistry, 2003; COD 4313789). The relaxed volume is 1.5% smaller. In the measured cell, the relaxed fractional coordinates put every atom within 0.04 Å of its measured place."], "notes_on_the_results": {"notes": ["Relaxed CsCeCdSe₃: space group Cmcm, 12 atoms in the primitive cell, 32.43 Å³ per atom, 5.31 g/cm³", "Neighbours: Cs has 8 Se (2 at 3.58, 4 at 3.76 and 2 at 3.89 Å). Ce has 6 Se (4 at 2.99 and 2 at 3.00 Å) [CeSe₆ octahedron, angles 86 to 94°]. Cd has 4 Se (2 at 2.62 and 2 at 2.72 Å) [CdSe₄ tetrahedron, angles 108 to 119°]. Se1 has 2 Cd at 2.72 Å (108° apart), 2 Ce at 3.00 Å and 2 Cs at 3.58 Å. Se2 has 1 Cd at 2.62 Å, 2 Ce at 2.99 Å and 3 Cs (2 at 3.76 and 1 at 3.89 Å). The shortest Ce–Cd distance is 3.64 Å.", "Formation energy: −1.337 eV per atom, from bcc Cs (space group Im-3m), fcc Ce (space group Fm-3m), hcp Cd (space group P6_3/mmc) and trigonal Se (space group P3_121).", "Magnetism: undecided, since the lowest states are too close to rank with confidence. One has opposed spins and no net moment, and the results here are for another, which is ferromagnetic, with a net moment of 1.00 μB per formula unit (μ₀M = 0.060 T). The pairs that Se bridges at over 140° are Ce–Se–Ce at 5.67 Å (142°). The moments within atomic spheres, whose radii are about 0.4 of each atom's shortest bond and so grow with it, are Ce 0.99 μB.", "This is the lowest state found from ten collinear starts. On the structure relaxed from parallel spins, rougher runs with fewer k-points give the states these energies in meV per Ce, by the share of Ce–Ce pairs that are opposed: parallel, 0; none at 4.38 Å, none at 5.67 Å and all at 8.13 Å, 0.0; none at 4.38 Å, half at 5.67 Å and none at 8.13 Å, +0.1; none at 4.38 Å, half at 5.67 Å and all at 8.13 Å, +0.1; none at 4.38 Å, all at 5.67 Å and all at 8.13 Å, +0.3. The list leaves out further states, from +0.3 up.", "Band gap (vdW-DF3-opt2): 0.17 eV, direct, at the zone-boundary point k = (0.5, 0.5, 0). Both edges belong to the majority spin. Here k is in the reciprocal axes of the conventional cell."]}, "run_times": {"this_calculation": ["VASP, vdW-DF3-opt2 single point, 11 runs (12 atoms): from 84 s (24 k-points, light settings) to 11 min (80 k-points, spin-polarised) on 16 vCPUs, summing to 48 min.", "VASP, vdW-DF3-opt2 single point, 8 runs (24 atoms, spin-polarised): from 2.6 min (15 k-points, light settings) to 16 min (40 k-points) on 32 vCPUs, summing to 48 min.", "The learned potential PET-OMat, finite-difference Hessian to precondition DFT's relaxation (12 atoms): 8 s on 4 vCPUs (Intel Xeon).", "VASP, vdW-DF3-opt2 relaxation (12 atoms, 24 k-points, spin-polarised, 4 steps): 10 min on 16 vCPUs (Intel Xeon).", "VASP, vdW-DF3-opt2 single point with band energies (12 atoms, 80 k-points, bands at 104 k-points, spin-polarised): 15 min on 16 vCPUs (Intel Xeon).", "Together these used 45 vCPU-hours."]}}